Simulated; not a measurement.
{"series": "Core levels after adsorption of ammonia and the primary amines, RNH2, on bare NiSi(010), in the setting Pnma, whose b is the shortest axis", "what_changes": "the group R", "about": "These values are gathered from the members' own records, and the series may have further members that aren't given here. A pair of members is compared in the methods that have both. The methods disagree on it if two put it in opposite orders, each by more than any stated margin, and it's otherwise too close to tell if one is within that margin. Signs are counted likewise. A percentage is null where the mean size is within the margin. Agreement between methods doesn't show that they're right.", "quantities": [{"quantity": "N 1s binding energy from the Fermi level, in eV", "methods_and_checks": ["Plane-wave PAW DFT in VASP 6.6.1, as the difference of total energies with and without a core hole, corrected on a surface for the hole's periodic images. Each functional takes the same structure, which r²SCAN+rVV10 in our DFT code relaxed, mostly from a learned potential's proposal. Each element's binding energies are tied to one measured line, so the functionals' agreement on their size shows little, and it's their changes between members that test them. The runs have a frozen core, and on our test molecules r²SCAN's 2p shifts of Al, Si, P and S were on average 6 to 7% larger than all-electron PySCF's, by up to 0.6 eV, and some metals' were off by as large a share or more. A small shift whose initial- and final-state parts nearly cancel can be off by a larger one. A member with unlike atoms of an element gives the sort that its note names. Unless the quantity names an element, that atom can be of another element from one member to the next, as the one that binds comes first. Outside metals each face has its own zero, its vacuum level, so a change of binding energy between faces includes that of their potentials, and spectra wouldn't show it as it stands. Members can differ in their site and coverage, and their own records have the known errors."], "members": [{"member": "NH3", "note": "1s of N in NH3, bonded to 3 H, and to Si of the surface; its sort is unchecked against measurements", "r²SCAN": 401.23, "RPBE": 401.13, "PBEsol": 401.09}, {"member": "MeNH2", "note": "1s of N in MeNH2, bonded to 2 H and C, and to Si of the surface; its sort is unchecked against measurements", "r²SCAN": 401.06, "RPBE": 401.0, "PBEsol": 400.99}, {"member": "tBuNH2", "note": "1s of N in tBuNH2, bonded to 2 H and C, and to Si of the surface; its sort is unchecked against measurements", "r²SCAN": 400.61, "RPBE": 400.59, "PBEsol": 400.56}, {"member": "aniline", "note": "1s of N in aniline, bonded to 2 H and C; its sort is unchecked against measurements", "r²SCAN": 400.02, "RPBE": 399.92, "PBEsol": 399.91}], "agreement": {"margin": 0.1, "all methods": {"on_each_member's_sign": {"agree": 4, "disagree": 0}, "on_each_pair's_order": {"agree": 5, "disagree": 0, "too_close_to_tell": 1}}, "RPBE against r²SCAN": {"on_each_member's_sign": {"agree": 4, "disagree": 0}, "on_each_pair's_order": {"agree": 6, "disagree": 0}, "mean_difference": -0.07, "mean_absolute_difference_as_percent_of_the_mean_size": 0.0, "mean_absolute_difference_in_changes_between_members_as_percent_of_their_mean_size": 6.9}, "PBEsol against r²SCAN": {"on_each_member's_sign": {"agree": 4, "disagree": 0}, "on_each_pair's_order": {"agree": 5, "disagree": 0, "too_close_to_tell": 1}, "mean_difference": -0.0925, "mean_absolute_difference_as_percent_of_the_mean_size": 0.0, "mean_absolute_difference_in_changes_between_members_as_percent_of_their_mean_size": 7.6}}}, {"quantity": "shift of the named atom's line from the free molecule's, in eV", "methods_and_checks": ["Plane-wave PAW DFT in VASP 6.6.1, as the difference of total energies with and without a core hole, corrected on a surface for the hole's periodic images. Each functional takes the same structure, which r²SCAN+rVV10 in our DFT code relaxed, mostly from a learned potential's proposal. Each element's binding energies are tied to one measured line, so the functionals' agreement on their size shows little, and it's their changes between members that test them. The runs have a frozen core, and on our test molecules r²SCAN's 2p shifts of Al, Si, P and S were on average 6 to 7% larger than all-electron PySCF's, by up to 0.6 eV, and some metals' were off by as large a share or more. A small shift whose initial- and final-state parts nearly cancel can be off by a larger one. A member with unlike atoms of an element gives the sort that its note names. Unless the quantity names an element, that atom can be of another element from one member to the next, as the one that binds comes first. Outside metals each face has its own zero, its vacuum level, so a change of binding energy between faces includes that of their potentials, and spectra wouldn't show it as it stands. Members can differ in their site and coverage, and their own records have the known errors."], "members": [{"member": "NH3", "note": "1s of N in NH3, bonded to 3 H, and to Si of the surface; counted from free NH3's N bonded to 3 H; its sort is unchecked against measurements", "r²SCAN": 0.43, "RPBE": 0.15, "PBEsol": 0.3}, {"member": "MeNH2", "note": "1s of N in MeNH2, bonded to 2 H and C, and to Si of the surface; counted from free MeNH2's N bonded to 2 H and C; its sort is unchecked against measurements", "r²SCAN": 0.68, "RPBE": 0.46, "PBEsol": 0.57}, {"member": "tBuNH2", "note": "1s of N in tBuNH2, bonded to 2 H and C, and to Si of the surface; counted from free tBuNH2's N bonded to 2 H and C; its sort is unchecked against measurements", "r²SCAN": 0.8, "RPBE": 0.64, "PBEsol": 0.72}, {"member": "aniline", "note": "1s of C in aniline, bonded to H and 2 C, and to Si of the surface; counted from free aniline's C bonded to H and 2 C (the one at 289.86 eV in r²SCAN, 1.39 and 1.40 Å from its heavy neighbours); its sort is unchecked against measurements. Of its like atoms that share a line, only the one with the hole gives the shift. They differ in the gas, so a step to another member can include a change of atom.", "r²SCAN": -0.33, "RPBE": -0.45, "PBEsol": -0.37}], "agreement": {"margin": 0.1, "all methods": {"on_each_member's_sign": {"agree": 4, "disagree": 0}, "on_each_pair's_order": {"agree": 6, "disagree": 0}}, "RPBE against r²SCAN": {"on_each_member's_sign": {"agree": 4, "disagree": 0}, "on_each_pair's_order": {"agree": 6, "disagree": 0}, "mean_difference": -0.195, "mean_absolute_difference_as_percent_of_the_mean_size": 34.8, "mean_absolute_difference_in_changes_between_members_as_percent_of_their_mean_size": 14.8}, "PBEsol against r²SCAN": {"on_each_member's_sign": {"agree": 4, "disagree": 0}, "on_each_pair's_order": {"agree": 6, "disagree": 0}, "mean_difference": -0.09, "mean_absolute_difference_as_percent_of_the_mean_size": 16.1, "mean_absolute_difference_in_changes_between_members_as_percent_of_their_mean_size": 8.2}}}, {"quantity": "shift from the substrate's own line, of a surface atom that the species has changed, in eV", "methods_and_checks": ["Plane-wave PAW DFT in VASP 6.6.1, as the difference of total energies with and without a core hole, corrected on a surface for the hole's periodic images. Each functional takes the same structure, which r²SCAN+rVV10 in our DFT code relaxed, mostly from a learned potential's proposal. Each element's binding energies are tied to one measured line, so the functionals' agreement on their size shows little, and it's their changes between members that test them. The runs have a frozen core, and on our test molecules r²SCAN's 2p shifts of Al, Si, P and S were on average 6 to 7% larger than all-electron PySCF's, by up to 0.6 eV, and some metals' were off by as large a share or more. A small shift whose initial- and final-state parts nearly cancel can be off by a larger one. A member with unlike atoms of an element gives the sort that its note names. Unless the quantity names an element, that atom can be of another element from one member to the next, as the one that binds comes first. Outside metals each face has its own zero, its vacuum level, so a change of binding energy between faces includes that of their potentials, and spectra wouldn't show it as it stands. Members can differ in their site and coverage, and their own records have the known errors."], "members": [{"member": "NH3", "note": "2p3/2 of surface Si bonded to 4 Ni and Si, and to N of the species; its sort is unchecked against measurements", "r²SCAN": 0.34, "RPBE": 0.29, "PBEsol": 0.3}, {"member": "MeNH2", "note": "2p3/2 of surface Si bonded to 4 Ni and Si, and to N of the species; its sort is unchecked against measurements", "r²SCAN": 0.27, "RPBE": 0.22, "PBEsol": 0.23}, {"member": "tBuNH2", "note": "2p3/2 of surface Si bonded to 4 Ni and Si, and to N of the species; its sort is unchecked against measurements", "r²SCAN": 0.28, "RPBE": 0.23, "PBEsol": 0.24}, {"member": "aniline", "note": "2p3/2 of surface Ni bonded to 4 Si, and to 2 C of the species; its sort is unchecked against measurements", "r²SCAN": -0.57, "RPBE": -0.55, "PBEsol": -0.54}], "agreement": {"margin": 0.1, "all methods": {"on_each_member's_sign": {"agree": 4, "disagree": 0}, "on_each_pair's_order": {"agree": 3, "disagree": 0, "too_close_to_tell": 3}}, "RPBE against r²SCAN": {"on_each_member's_sign": {"agree": 4, "disagree": 0}, "on_each_pair's_order": {"agree": 3, "disagree": 0, "too_close_to_tell": 3}, "mean_difference": -0.0325, "mean_absolute_difference_as_percent_of_the_mean_size": 11.6, "mean_absolute_difference_in_changes_between_members_as_percent_of_their_mean_size": 7.7}, "PBEsol against r²SCAN": {"on_each_member's_sign": {"agree": 4, "disagree": 0}, "on_each_pair's_order": {"agree": 3, "disagree": 0, "too_close_to_tell": 3}, "mean_difference": -0.0225, "mean_absolute_difference_as_percent_of_the_mean_size": 10.3, "mean_absolute_difference_in_changes_between_members_as_percent_of_their_mean_size": 7.7}}}, {"quantity": "C 1s binding energy from the Fermi level, in eV", "methods_and_checks": ["Plane-wave PAW DFT in VASP 6.6.1, as the difference of total energies with and without a core hole, corrected on a surface for the hole's periodic images. Each functional takes the same structure, which r²SCAN+rVV10 in our DFT code relaxed, mostly from a learned potential's proposal. Each element's binding energies are tied to one measured line, so the functionals' agreement on their size shows little, and it's their changes between members that test them. The runs have a frozen core, and on our test molecules r²SCAN's 2p shifts of Al, Si, P and S were on average 6 to 7% larger than all-electron PySCF's, by up to 0.6 eV, and some metals' were off by as large a share or more. A small shift whose initial- and final-state parts nearly cancel can be off by a larger one. A member with unlike atoms of an element gives the sort that its note names. Unless the quantity names an element, that atom can be of another element from one member to the next, as the one that binds comes first. Outside metals each face has its own zero, its vacuum level, so a change of binding energy between faces includes that of their potentials, and spectra wouldn't show it as it stands. Members can differ in their site and coverage, and their own records have the known errors."], "members": [{"member": "MeNH2", "note": "1s of C in MeNH2, bonded to 3 H and N; its sort is unchecked against measurements", "r²SCAN": 286.75, "RPBE": 286.69, "PBEsol": 286.62}, {"member": "tBuNH2", "note": "1s of C in tBuNH2, bonded to N and 3 C; its own record has a doubt; its sort is unchecked against measurements. With a hole in every cell the work function is under 2 eV, so the species probably draws too many electrons.", "r²SCAN": 287.03, "RPBE": 287.01, "PBEsol": 287.03}, {"member": "aniline", "note": "1s of C in aniline, bonded to H and 2 C, and to Si of the surface; its sort is unchecked against measurements", "r²SCAN": 284.81, "RPBE": 284.78, "PBEsol": 284.86}], "agreement": {"margin": 0.1, "all methods": {"on_each_member's_sign": {"agree": 3, "disagree": 0}, "on_each_pair's_order": {"agree": 3, "disagree": 0}}, "RPBE against r²SCAN": {"on_each_member's_sign": {"agree": 3, "disagree": 0}, "on_each_pair's_order": {"agree": 3, "disagree": 0}, "mean_difference": -0.0367, "mean_absolute_difference_as_percent_of_the_mean_size": 0.0, "mean_absolute_difference_in_changes_between_members_as_percent_of_their_mean_size": 1.8}, "PBEsol against r²SCAN": {"on_each_member's_sign": {"agree": 3, "disagree": 0}, "on_each_pair's_order": {"agree": 3, "disagree": 0}, "mean_difference": -0.0267, "mean_absolute_difference_as_percent_of_the_mean_size": 0.0, "mean_absolute_difference_in_changes_between_members_as_percent_of_their_mean_size": 8.1}}}]}